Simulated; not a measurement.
{"formula": "La3RhIn3Sn2", "space_group": "P-62m", "property": "relaxed structure and formation energy", "method": {"name": "r²SCAN", "program": "dft", "known_error": "On alloys and other crystals with few anions or none in our tests, it missed measured formation enthalpies by 0.05 eV per atom and volumes by 1.5% on average. Its competing phases and elements may have used any of our builds. Put on one zero, their energies agreed within 0.13 meV per atom in nine of ten, but about one magnetic run in fifty ended in another state."}, "notes": ["A learned potential took the relaxation's first steps, and DFT finished it. No distortion of lower symmetry was looked for, except any that an order of spins or orbitals brings, so the crystal may be unstable against one.", "The values with spin–orbit coupling rest on a further run, with no atom moved. All the others leave it out.", "The hull is built from a list of measured and predicted phases of these elements, in the same method. Most of those were relaxed by a learned potential and then loosely by DFT, which in a few left the potential's cell as it was.", "In our tests the cohesive energies of 22 transition metals missed by 0.4 eV per atom on average, and a compound carries its elements' errors in proportion.", "The states at the Fermi level are averaged over about 0.1 eV.", "Our list of phases has no other structure of this formula, so none was compared.", "r²SCAN puts grey tin, the reference for Sn, about 0.1 eV per atom too far below white tin, the metal (against the real difference in Mehl et al., arXiv:2010.07168). So a metal's formation energy can be about 0.1 eV too high for each Sn atom, as our fit to measured intermetallics also finds, with a wide scatter. That changes its energy above the hull only where elemental Sn is a competing phase."], "values": {"formation_energy_eV_per_atom": -0.823, "energy_above_hull_meV_per_atom": 0, "cohesive_energy_eV_per_atom": 4.26, "band_gap_eV": 0.0, "states_at_fermi_level_per_eV_per_atom": 0.39, "unenhanced_sommerfeld_coefficient_mJ_per_K2_per_mol_of_atoms": 0.92, "density_g_per_cm3": 7.57, "volume_Å3_per_atom": 26.85, "magnetic_order": "none", "formation_energy_with_spin_orbit_eV_per_atom": -0.827, "band_gap_with_spin_orbit_eV": 0.0, "states_at_fermi_level_with_spin_orbit_per_eV_per_atom": 0.39, "dimensions_of_bonding": 3, "is_polar": false, "nearest_neighbours_Å": {"Rh–In": 2.91, "La–Rh": 3.03, "In–Sn": 3.08}, "neighbours": {"La": "1 Rh at 3.03 Å, 4 Sn at 3.33 Å and 6 In (4 at 3.51 and 2 at 3.76 Å)", "Rh": "6 In at 2.91 Å and 3 La at 3.03 Å", "In": "2 Rh at 2.91 Å, 2 In at 3.07 Å, 2 Sn at 3.08 Å and 6 La (4 at 3.51 and 2 at 3.76 Å)", "Sn": "3 In at 3.08 Å and 6 La at 3.33 Å"}, "lowest_mixture_of_other_formulas": [{"formula": "La6In5Sn5", "space_group": "Amm2", "share_of_atoms": 0.593, "formation_energy_eV_per_atom": -0.812, "structure_is_from": "our own calculations"}, {"formula": "LaRhIn2", "space_group": "Cmcm", "share_of_atoms": 0.296, "formation_energy_eV_per_atom": -0.772, "structure_is_from": "the Materials Project"}, {"formula": "LaRhSn", "space_group": "P-62m", "share_of_atoms": 0.111, "formation_energy_eV_per_atom": -0.937, "structure_is_from": "the Materials Project"}], "energy_above_that_mixture_meV_per_atom": -9}, "structure": {"cell": {"a": 7.767, "c": 4.626}, "sites": [["La", "3f", 0.3899, 0, 0], ["Rh", "1a", 0, 0, 0], ["In", "3g", 0.7718, 0, 0.5], ["Sn", "2d", "1/3", "2/3", 0.5]], "relaxed_in": "r²SCAN", "before_relaxation": {"source": "a calculated one from the Alexandria database", "space_group": "P-62m", "cell": {"a": 7.795, "c": 4.616}, "sites": [["La", "3f", 0.3909, 0, 0], ["Rh", "1a", 0, 0, 0], ["In", "3g", 0.7698, 0, 0.5], ["Sn", "2d", "1/3", "2/3", 0.5]]}}, "notes_on_the_results": {"notes": ["The formation energy is relative to double hcp La, fcc Rh, tetragonal In and grey Sn.", "The relaxed crystal is itself among the listed phases, one from Alexandria.", "No lower state came from starting with parallel or opposed spins."]}, "run_times": {"relaxation_and_ground_state": ["The learned potential PET-MAD, first guess at the structure, which DFT may not use (9 atoms): 21 s on 4 vCPUs (AMD EPYC).", "r²SCAN single point, 7 runs (9 atoms): from 11 s (200 k-points, light settings) to 27 s (200 k-points, spin-polarised, light settings) on 4 vCPUs (AMD EPYC), summing to 2.3 min.", "r²SCAN single point, 3 runs (18 atoms, spin-polarised, light settings): from 14 s (100 k-points) to 27 s (144 k-points) on 16 vCPUs (AMD EPYC), summing to 65 s.", "r²SCAN relaxation (9 atoms, 200 k-points, 5 steps): 29 s on 4 vCPUs (AMD EPYC).", "r²SCAN single point with band energies (9 atoms, 225 k-points, bands at 108 k-points): 14 s on 16 vCPUs (AMD EPYC).", "r²SCAN single point with density of states (9 atoms, 112 k-points, 896-point k-mesh for the density of states): 24 s on 4 vCPUs (AMD EPYC).", "r²SCAN+SOC single point with density of states (9 atoms, 112 k-points, 896-point k-mesh for the density of states): 31 s on 16 vCPUs (AMD EPYC).", "Together these used 43 vCPU-minutes."]}}